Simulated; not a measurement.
{"step": "Si• + HCl → Si–Cl + H", "site": "a dangling bond on Si, backed by two Si and one Ge", "place": "0.8 Å into the Si₀.₅Ge₀.₅ from interface 2, strained Si₀.₅Ge₀.₅(001) under SiO₂", "stack": "SiO₂ on strained Si₀.₅Ge₀.₅(001)", "series": ["a molecule that passivates one dangling bond and frees an H atom (at H110, a dangling bond on Si, backed by two Si and one Ge) in a stack of SiO₂ on strained Si₀.₅Ge₀.₅(001), by the molecule", "the step X• + HCl → X–Cl + H (X is the site's own atom), at the dangling bonds in a stack of SiO₂ on strained Si₀.₅Ge₀.₅(001)", "X• + HCl → X–Cl + H (X is the site's own atom), at the dangling bond that H110 leaves in a stack of SiO₂ on Si(001) (model 3), and in stacks of the same bonding, by the channel's share of Ge"], "model": "The clean cell has 208 atoms and is 10.9 × 10.9 Å in the plane. It repeats 18 Å of Si₀.₅Ge₀.₅ and 12 Å of amorphous SiO₂, with no vacuum. In the plane the Si₀.₅Ge₀.₅ has r²SCAN's lattice constant of Si (a = 5.444 Å). The alloy is ordered, but its atoms that bond to the film's anions are all Si, and so are those that bear H. Its band edges are those of a 16-atom cell, which in r²SCAN lay within 0.06 eV (about 10% of the gap) of the mean of six random 64-atom ones. The film is one small, fully bonded network of about 2.2 g/cm³, which stands in for the glass. The channel's atoms with one, two and three bonds to O number 2, 5 and 2 at interface 1, and 2, 5 and 0 at interface 2. The cell has the bonds of a model of SiO₂ on Si(001). That is one of 48 networks that were annealed by switching bonds under a model of springs, with six H atoms on chosen sorts of site. The learned potential PET-MAD relaxed the lowest, and r²SCAN chose among eight for a low energy, a clean gap, a small field in the channel and a usual density. The cell was aged until 47 anneals and pushes with PET-MAD proposed nothing that r²SCAN put 0.01 eV lower. r²SCAN then relaxed its atoms and its period. A real interface has many local structures, and this is only one. The disorder of so small a cell leaves a built-in field of about 0.5 V/nm in the film, in HSE06, which shifts its levels with depth.", "method": "Plane-wave PAW DFT in our DFT code, with waves that fade out about a cutoff of 510 eV and end at 561, the one k-point (¼, ¼, ¼) and 0.01 eV of Gaussian smearing. A model of springs sketched routes for this step, with its possible partners and the sides from which they meet. A learned potential followed those, and proposed 4 routes. The meta-GGA r²SCAN took a single point at each one's top, and relaxed the ends of each, with all atoms free in a fixed lattice. It ran a climbing-image nudged elastic band of five inner images on 3 of them, and the one with about the lowest top is given, with a preference for the named bonds and for low ends. The screened hybrid HSE06 then relaxed that route's ends and band again. The values in the double range-separated hybrid HISS and the long-range corrected hybrid LC-ωPBE are single points on HSE06's structures. The values in r²SCAN+rVV10 and the GGA RPBE are single points on r²SCAN's structures. The periodic images of each stage's fitted dipole are removed by this study's own model of layered dielectrics. Every functional's start, top and end were solved with a search for lower electronic states. This is one step at one site of one model, and another mechanism can be lower. The energies have no vibrations, tunnelling or temperature.", "known_errors": "Against 10 measured activation energies of H₂'s reaction with dangling bonds and of the H's loss, with zero-point terms, HSE06 was 0.35 eV off on average (16% of their size). That missed our marks, but beat predicting no change between like cases. The others' mean misses were: HISS 0.36 eV (17%), r²SCAN 0.39 eV (18%). At the Si and Ge of a channel, its barriers counted from H₂ in the gas were on average 0.33 eV too low (21%), and its energies to free an H atom 0.48 eV too high (18%). Some of the measured barriers count from H₂ dissolved in the oxide, which could move that first error by 0.1 eV (6%) either way. Those are all in Si, SiGe, SiC or SiO₂, and no other material's, passivant's or step's energy was checked. In 162 cases drawn at random, a wider search from another seed found a top over 0.1 eV lower in r²SCAN for 11, by up to 1.05 eV (65% of its barrier). In 124 cases, VASP's r²SCAN barrier on the same structures differed by 0.01 eV on average (0.9%). A site alone was relaxed once from the clean stack's structure, with no search for lower forms. ", "notes": ["In HSE06 and r²SCAN the H that is given off ends bonded to Si4, and not as a free atom.", "In r²SCAN the path passes a well of at least 0.22 eV, so it is more than one step, and only one of its tops was climbed."], "conventions": "The reaction energy is the end's less the start's. Each is this route's own local minimum, with the reactants or the products side by side, and their lowest form can lie well under it. Atoms keep their numbers in the clean stack, but for added ones and the site's own H, which follow those, and z runs across the layers. Each near atom is given in one periodic image, so a bond may cross the cell's edge. An IAO charge is an atom's charge in our DFT code's intrinsic atomic orbitals.", "bonds_in_HSE06": {"broken": ["Si4–Ge15", "Cl209–H210"], "formed": ["Si4–H210", "Si7–Cl209"]}, "barrier_eV": {"HSE06": 0.47, "HISS": 0.66, "LC-ωPBE": 0.82, "r²SCAN": 0.43, "r²SCAN+rVV10": 0.44, "RPBE": 0.3}, "reverse_barrier_eV": {"HSE06": 1.41, "HISS": 1.62, "LC-ωPBE": 1.77, "r²SCAN": 1.42, "r²SCAN+rVV10": 1.41, "RPBE": 1.25}, "reaction_energy_eV": {"HSE06": -0.94, "HISS": -0.96, "LC-ωPBE": -0.94, "r²SCAN": -0.99, "r²SCAN+rVV10": -0.98, "RPBE": -0.95}, "eV over the neutral dangling bond alone and HCl in the gas": {"start": {"HSE06": 1.37, "HISS": 1.32, "LC-ωPBE": 1.39, "r²SCAN": 1.15, "r²SCAN+rVV10": 0.87, "RPBE": 1.95}, "top": {"HSE06": 1.84, "HISS": 1.98, "LC-ωPBE": 2.21, "r²SCAN": 1.58, "r²SCAN+rVV10": 1.3, "RPBE": 2.25}, "end": {"HSE06": 0.43, "HISS": 0.36, "LC-ωPBE": 0.45, "r²SCAN": 0.16, "r²SCAN+rVV10": -0.11, "RPBE": 1.0}}, "eV over the neutral passivated site alone and a free H atom": {"start": {"HSE06": 0.11, "HISS": 0.19, "LC-ωPBE": 0.28, "r²SCAN": 0.01, "r²SCAN+rVV10": -0.06, "RPBE": 0.15}, "top": {"HSE06": 0.58, "HISS": 0.84, "LC-ωPBE": 1.11, "r²SCAN": 0.44, "r²SCAN+rVV10": 0.38, "RPBE": 0.45}, "end": {"HSE06": -0.83, "HISS": -0.78, "LC-ωPBE": -0.66, "r²SCAN": -0.99, "r²SCAN+rVV10": -1.03, "RPBE": -0.8}}, "reaction_energy_between_the_separated_parts_eV": {"HSE06": 1.26, "HISS": 1.13, "LC-ωPBE": 1.1, "r²SCAN": 1.15, "r²SCAN+rVV10": 0.92, "RPBE": 1.8}, "agreement_of_the_functionals": {"spread_of_the_barrier": "0.52 eV, or 111% of HSE06's barrier", "all_give_the_reaction_energy_one_sign": true}, "paths": {"HSE06": {"distance_along_it_angstrom": [0.0, 1.25, 2.43, 3.85, 4.98, 6.52, 7.97], "uncorrected_energy_eV": [0.0, 0.09, 0.47, -0.62, -0.46, -0.53, -0.94], "lengths_angstrom": {"Si4–Ge15": [2.41, 2.41, 2.42, 2.37, 2.39, 2.58, 3.38], "Si4–H210": [3.79, 2.95, 2.76, 3.27, 2.99, 1.58, 1.49], "Si7–Cl209": [2.76, 2.73, 2.38, 2.06, 2.06, 2.05, 2.06], "Cl209–H210": [1.29, 1.28, 1.51, 2.57, 2.74, 2.82, 2.91]}}, "r²SCAN": {"distance_along_it_angstrom": [0.0, 1.22, 2.51, 3.9, 5.36, 6.9, 8.2], "uncorrected_energy_eV": [0.0, 0.09, 0.43, -0.7, -0.48, -0.82, -0.99], "lengths_angstrom": {"Si4–Ge15": [2.41, 2.41, 2.43, 2.38, 2.4, 2.84, 3.36], "Si4–H210": [3.8, 2.94, 2.78, 3.24, 2.76, 1.49, 1.49], "Si7–Cl209": [2.76, 2.73, 2.44, 2.06, 2.06, 2.06, 2.07], "Cl209–H210": [1.3, 1.29, 1.51, 2.57, 2.83, 2.77, 2.91]}}}, "hydrogen's_vibrations_in_r²SCAN": {"moving_atoms_with_all_others_held": ["H210"], "harmonic_modes_per_cm": {"start": [442, 699, 2564], "top": ["629i", 523, 980], "end": [656, 812, 2014]}, "zero_point_energy_to_add_eV": {"barrier": {"H": -0.136, "D": -0.097}, "reverse_barrier": {"H": -0.123, "D": -0.087}, "reaction_energy": {"H": -0.014, "D": -0.01}}}, "rates": {"about": "Estimates as (kT/h) exp(−barrier/kT), with any zero-point term above, and with no entropy or tunnelling. They are for atoms that already lie as at that end, so the supply of a reactant isn't in them. A barrier under 0.15 eV has none, nor has a path with no top between its ends, or an end that is held or that lies over a dip. The isotope ratio is from the harmonic partition functions of the modes above. An error of 0.1 eV is a factor of 18 at 125 °C, and of 6 at 400 °C.", "forward at 125 °C": {"log10_per_second": {"HSE06": 8.7, "HISS": 6.3, "LC-ωPBE": 4.3, "r²SCAN": 9.2, "r²SCAN+rVV10": 9.1, "RPBE": 10.8}, "spread_in_decades": 6.5, "rate_over_that_with_D_for_every_moving_H": 3.4}, "forward at 400 °C": {"log10_per_second": {"HSE06": 10.6, "HISS": 9.2, "LC-ωPBE": 8.0, "r²SCAN": 10.9, "r²SCAN+rVV10": 10.9, "RPBE": 11.9}, "spread_in_decades": 3.9, "rate_over_that_with_D_for_every_moving_H": 2.2}, "reverse at 125 °C": {"log10_per_second": {"HSE06": -3.4, "HISS": -6.0, "LC-ωPBE": -7.9, "r²SCAN": -3.5, "r²SCAN+rVV10": -3.4, "RPBE": -1.3}, "spread_in_decades": 6.6, "rate_over_that_with_D_for_every_moving_H": 2.8}, "reverse at 400 °C": {"log10_per_second": {"HSE06": 3.5, "HISS": 1.9, "LC-ωPBE": 0.8, "r²SCAN": 3.4, "r²SCAN+rVV10": 3.5, "RPBE": 4.7}, "spread_in_decades": 3.9, "rate_over_that_with_D_for_every_moving_H": 1.9}}, "electrons_in_HSE06": {"gap of Si₀.₅Ge₀.₅, eV": 0.74, "start": {"iao_charges": {"Cl209": -0.11, "H210": 0.22, "Si7": -0.01}, "hirshfeld_spins": {"Si7": 0.43, "Cl209": 0.08}, "localised orbitals over the valence edge of Si₀.₅Ge₀.₅": [{"eV": 0.15, "spin": "up", "filling": 1.0, "largest_shares": {"Si7": 0.37, "Cl209": 0.07}}]}, "top": {"iao_charges": {"Cl209": -0.17, "H210": 0.16, "Si7": 0.17}, "hirshfeld_spins": {"Si7": 0.23, "Si8": 0.07, "Si16": 0.06, "Cl209": 0.06}, "localised orbitals over the valence edge of Si₀.₅Ge₀.₅": [{"eV": 0.36, "spin": "up", "filling": 1.0, "largest_shares": {"Si7": 0.21, "Si8": 0.06, "Cl209": 0.05, "Si16": 0.05}}]}, "end": {"iao_charges": {"Cl209": -0.25, "H210": -0.16, "Si7": 0.3}, "hirshfeld_spins": {"Ge15": 0.39, "Si4": 0.07, "Si7": 0.06}, "localised orbitals over the valence edge of Si₀.₅Ge₀.₅": [{"eV": 0.16, "spin": "up", "filling": 1.0, "largest_shares": {"Ge15": 0.32, "H210": 0.1, "Si7": 0.05, "Si32": 0.05}}]}}, "ends_in_HSE06": {"start": [{"atom": "Cl209", "bonds_angstrom": {"H210": 1.295}}, {"atom": "H210", "bonds_angstrom": {"Cl209": 1.295}}, {"atom": "Si7", "bonds_angstrom": {"Si16": 2.304, "Ge15": 2.356, "Si8": 2.373}, "bond_angles_degrees": [110.8, 114.9, 117.5]}], "end": [{"atom": "Cl209", "bonds_angstrom": {"Si7": 2.063}}, {"atom": "H210", "bonds_angstrom": {"Si4": 1.488}}, {"atom": "Si7", "bonds_angstrom": {"Cl209": 2.063, "Ge15": 2.334, "Si16": 2.349, "Si8": 2.379}, "bond_angles_degrees": [94.1, 98.3, 108.4, 109.9, 116.4, 129.2]}]}, "near_atoms_in_HSE06_angstrom": {"start": {"H210": [0.07, -0.28, -2.09], "Cl209": [1.28, 0.07, -1.77], "Si7": [1.47, -0.5, 0.93], "Ge15": [-0.57, 0.32, 1.77], "Si4": [-2.24, 1.4, 0.41], "O161": [-1.61, 2.12, -0.93], "O175": [-1.02, -2.62, -0.54], "O205": [-3.31, 0.24, -0.08], "O167": [-1.3, -1.2, -2.74], "Si8": [3.05, 1.25, 0.7], "Si128": [-0.77, -2.64, -2.14], "Si120": [-0.62, 3.11, -1.76], "O170": [0.05, 2.29, -2.98], "Si23": [0.7, 1.64, 3.3], "Si16": [2.19, -2.47, 1.89], "O186": [0.8, -2.83, -2.41], "O185": [3.29, 1.74, -0.87], "Ge20": [-1.97, -1.14, 3.15], "Si130": [-2.22, -0.39, -3.84], "Si140": [0.06, 1.58, -4.44], "O146": [3.4, -2.08, -2.47], "O159": [1.15, 0.42, -4.71], "O143": [-1.36, 0.77, -4.57], "Si10": [-3.34, 2.95, 1.82], "Si116": [2.2, -2.89, -3.22], "Ge24": [3.58, -1.13, 3.28]}, "top, those over 0.1 Å from the start": {"H210": [0.0, 0.0, 0.0], "Cl209": [0.89, -0.2, -1.2], "Si7": [1.58, -0.4, 1.07], "O167": [-1.37, -1.27, -2.8], "Si8": [3.12, 1.32, 0.64], "O170": [0.11, 2.18, -2.87], "Si140": [0.12, 1.52, -4.35], "O159": [1.21, 0.33, -4.57]}, "end, those over 0.1 Å from the start": {"H210": [-1.22, 0.8, 0.53], "Cl209": [0.89, -0.2, -1.22], "Si7": [1.5, -0.5, 0.73], "Ge15": [-0.21, 0.09, 2.2], "Si4": [-2.46, 1.51, 0.1], "O161": [-1.98, 2.4, -1.19], "O205": [-3.54, 0.32, -0.25], "Si128": [-0.79, -2.54, -2.18], "Si120": [-0.69, 3.17, -1.84], "O170": [0.05, 2.21, -2.9], "Si23": [0.82, 1.71, 3.48], "Si16": [2.19, -2.48, 1.78], "O186": [0.76, -2.85, -2.5], "O159": [1.16, 0.34, -4.58]}}, "other_routes_in_r²SCAN": ["Its top lies 0.30 eV under the given one's, and in it Si7–Ge15 also breaks.", "Its top lies 0.04 eV over the given one's."], "run_times": ["r²SCAN relaxation in our DFT code (208 atoms): 57 s on 16 vCPUs (AMD EPYC).", "r²SCAN single point with a search for lower states in our DFT code, 5 runs (207 to 209 atoms): 113 to 985 s each on 16 vCPUs (AMD EPYC, Intel Xeon).", "sketches of the reaction's routes from a model of springs: 5 s on 2 vCPUs (AMD EPYC).", "searches for saddles and their ends with a learned potential, and not DFT (209 atoms): 66 s on one shared H100.", "r²SCAN single point in our DFT code, 4 runs (209 atoms): 70 to 180 s each on 16 vCPUs (AMD EPYC 9755, AMD EPYC 9R45, Intel Xeon 6975P-C).", "r²SCAN relaxation of a reaction's end in our DFT code, 13 runs (207 to 209 atoms): 58 to 1,510 s each on 16 vCPUs (AMD EPYC, Intel Xeon).", "r²SCAN elastic band in our DFT code, 3 runs (209 atoms): 1,150 to 2,670 s each on 32 vCPUs (AMD EPYC, AMD EPYC 9755, Intel Xeon).", "r²SCAN single point with a search for lower states in our DFT code (208 atoms): 12 s on one H100.", "HSE06 relaxation in our DFT code (208 atoms): 292 s on 16 vCPUs (AMD EPYC).", "HSE06 single point with a search for lower states in our DFT code, 2 runs (207 to 208 atoms): 30 to 31 s each on one H200.", "HSE06 relaxation of a reaction's end in our DFT code (209 atoms): 685 s on 16 vCPUs (AMD EPYC).", "HSE06 relaxation of a reaction's end in our DFT code, 2 runs (208 to 209 atoms): 15 to 22 s each on one H100.", "HSE06 elastic band in our DFT code (209 atoms): 11,657 s on 32 vCPUs (Intel Xeon).", "HSE06 single point with a search for lower states in our DFT code, 4 runs (208 to 209 atoms): 34 to 38 s each on one H100.", "HSE06 relaxation of a reaction's end in our DFT code (207 atoms): 20 s on one H200.", "HISS single point with a search for lower states in our DFT code, 5 runs (208 to 209 atoms): 48 to 64 s each on one H100.", "HISS single point with a search for lower states in our DFT code (207 atoms): 46 s on one H200.", "RPBE single point with a search for lower states in our DFT code, 5 runs (207 to 209 atoms): 84 to 339 s each on 16 vCPUs (AMD EPYC, Intel Xeon).", "RPBE single point with a search for lower states in our DFT code (208 atoms): 10 s on one H100.", "r²SCAN+rVV10 single point with a search for lower states in our DFT code, 5 runs (207 to 209 atoms): 103 to 256 s each on 16 vCPUs (AMD EPYC, Intel Xeon).", "r²SCAN+rVV10 single point with a search for lower states in our DFT code (208 atoms): 12 s on one H100.", "LC-ωPBE single point with a search for lower states in our DFT code, 4 runs (208 to 209 atoms): 70 to 91 s each on one H100.", "LC-ωPBE single point with a search for lower states in our DFT code, 2 runs (207 to 208 atoms): 62 to 67 s each on one H200.", "r²SCAN displacements of hydrogen in our DFT code, 3 runs (209 atoms): 350 to 1,245 s each on 16 vCPUs (AMD EPYC, AMD EPYC 9755, Intel Xeon)."]}